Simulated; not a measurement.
{"formula": "Ba2Cu2Al", "space_group": "R-3m", "property": "electric field gradients and quadrupole couplings", "method": {"name": "r²SCAN+rVV10", "program": "dft", "known_error": "These runs use the DFT code's usual PAW data, as the ground state did."}, "notes": ["The gradients are for atoms at rest. Vzz is the tensor's principal value of largest size. A coupling is the size of eQVzz/h, for the isotope's tabulated quadrupole moment Q (Stone, IAEA, INDC(NDS)-0833, 2021)."], "caution": "Some of these results are doubtful; see the notes after them.", "values": {"sites": {"Ba": {"Vzz_1e21_V_per_m2": -4.71, "asymmetry": 0.0, "isotope": "137Ba", "quadrupole_coupling_size_MHz": 26.9, "highest_NQR_line_MHz": 13.4}, "Cu": {"Vzz_1e21_V_per_m2": 6.7, "asymmetry": 0.0, "Vzz_axis": "along c", "isotope": "63Cu", "quadrupole_coupling_size_MHz": 35.6, "highest_NQR_line_MHz": 17.8}, "Al": {"Vzz_1e21_V_per_m2": 3.13, "asymmetry": 0.0, "isotope": "27Al", "quadrupole_coupling_size_MHz": 11.1, "highest_NQR_line_MHz": 3.33}}}, "structure": {"cell": {"a": 4.308, "c": 28.463}, "sites": [["Ba", "6c", 0, 0, 0.4284], ["Cu", "6c", 0, 0, 0.3205], ["Al", "3a", 0, 0, 0]], "relaxed_in": "r²SCAN+rVV10", "starting_structure": "a calculated one from the Alexandria database"}, "ground_state": {"method": "r²SCAN+rVV10", "program": "dft", "energy_above_hull_meV_per_atom": 2, "magnetic_order": "ferromagnetic", "kind_of_order_is_decided_in_this_method": false}, "notes_on_the_results": {"notes": ["At Ba and Al, a coarser mesh of k-points may change the gradient by up to a quarter, or by 0.04 × 10²¹ V/m² where it is small.", "The remaining notes are on the crystal's structure and ground state.", "The magnetic order is undecided, since no order with opposed spins was tried. DFT often gives a metal weak moments that the real one lacks, so this one's may not be real."]}, "run_times": {"this_property": ["r²SCAN+rVV10 single point with electric field gradients (5 atoms, 3,200 k-points, spin-polarised): 2.8 min on 4 vCPUs (Intel Xeon).", "r²SCAN+rVV10 single point with electric field gradients on a coarser k-mesh as a check (5 atoms, 1,350 k-points, spin-polarised): 2.7 min on 4 vCPUs (Intel Xeon).", "Together these used 22 vCPU-minutes."]}}